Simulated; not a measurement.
{"formula": "Hf2Zr6Co3Au", "space_group": "C222", "property": "Bader charges", "method": {"name": "r²SCAN, with Bader's analysis of the density", "program": "our DFT code", "known_error": "In our tests on over 100 crystals, our DFT code's and VASP's mean charges of an element differed by 0.01 e in the median, and by about 0.3 e at most, in perchlorates, where our DFT code's match a calculation with all the electrons."}, "notes": ["Sites are numbered by element in the order of the structure's list, and are given only where an element's atoms differ by 0.05 e or more.", "A Bader charge is not an oxidation state: in a salt it's usually smaller, and in an alloy it also counts how the atoms share the space.", "Our own script averages the atoms' charges, and gives any maximum of the density on a bond between two like atoms of a non-metal or metalloid to those atoms.", "Electrons between the atoms, as in an electride, count as an atom's unless the density has a maximum there.", "The values leave out spin–orbit coupling.", "The remaining notes are on the crystal's structure and ground state.", "r²SCAN puts the magnetic metals Cr, Fe and Co too low in energy beside many of their compounds, so one that has been made can seem unstable, most of all where that element is among its competing phases.", "r²SCAN can give a metal moments that are too large, or that the real one lacks, and can choose the wrong order."], "caution": "The crystal's structure or ground state is in some doubt; see the notes after the results.", "structure": {"cell": {"a": 5.478, "b": 8.999, "c": 9.283}, "sites": [["Hf", "4k", 0.25, 0.25, 0.9224], ["Zr", "4k", 0.25, 0.25, 0.5935], ["Zr", "8l", 0.2445, 0.4201, 0.2338], ["Co", "2a", 0, 0, 0], ["Co", "2b", 0, 0.5, 0], ["Co", "2c", 0.5, 0, 0.5], ["Au", "2d", 0, 0, 0.5]], "relaxed_in": "r²SCAN", "starting_structure": "a calculated one, made by putting other elements into a structure from the Materials Project or the Crystallography Open Database and relaxing it with the learned potential PET-OMat"}, "values": {"mean_charges_e": {"Hf": 0.77, "Zr": 0.91, "Co": -1.64, "Au": -2.06}, "charges_of_unlike_sites_e": {"Co1": -1.77, "Co2": -1.82, "Co3": -1.34}, "mean_basin_volumes_Å3": {"Hf": 18.4, "Zr": 18.1, "Co": 19.2, "Au": 25.6}}, "ground_state": {"method": "r²SCAN", "program": "our DFT code", "energy_above_hull_meV_per_atom": 97, "magnetic_order": "antiferromagnetic", "kind_of_order_is_decided_in_this_method": false}, "notes_on_the_results": {"notes": ["The remaining notes are on the crystal's structure and ground state.", "The magnetic order is undecided, since the lowest states are too close to rank with confidence."]}, "run_times": {"this_property": ["Our DFT code, r²SCAN single point with Bader charges (24 atoms, 192 k-points, spin-polarised): 5.5 min on 16 vCPUs (AMD EPYC)."]}}